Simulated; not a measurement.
{"material": "amorphous Sc₀.₉B₀.₁O₁.₅ on GaN", "family": "amorphous insulators on GaN and silicon carbide", "design": {"channel": "GaN", "host": "Sc", "guest": "B", "share": 0.1, "nitrogen": 0}, "what": "one cell of amorphous Sc₀.₉B₀.₁O₁.₅", "formula": "Sc38B4O63", "method": "Quenched from the melt with the learned potential PET-MAD, which also gave the vibrations, and relaxed with its cell in r²SCAN (our DFT code). The gap with vibrations is from one snapshot, so its difference from the gap at rest is noisy. A gap is at Γ. It passes over one filled level for every 20 anions, and up to as many empty ones that are spread over fewer than ten atoms. Our DFT code is version 0.2.0, and VASP is version 6.6.1, in our patched build r10. PET-MAD gives forces in two ways, as the gradient of its energy and by a quicker direct prediction, which needn't agree with it. This cell was quenched with the gradient, and the glasses in the method's own check against measurements with the direct forces. The optical permittivity is from r²SCAN in VASP.", "check_against_measurements": {"summary": "Barriers for holes were compared with 18 photoemission values from three groups, mostly of simple oxides on GaN. A change of insulator within one group's values was 0.63 eV off, against 1.03 eV for predicting no change, but among the metal oxides alone it was hardly better than predicting no change. Barriers for electrons failed the same check (1.6 eV off, no better than no change), and oxynitrides, the interface's own dipole and the other properties are unchecked.", "properties": {"barrier for holes": {"bar": "missed, with an error in a change of 0.63 eV, where 0.5 was allowed and predicting no change gives 1.03", "least_change_taken_as_resolved": "0.65 eV"}}, "failed": {"barrier for electrons": "an error in a change of 1.63 eV, against a bar of 0.50 and 1.60 for predicting no change"}}, "known_limit": "Against 12 measured cases on GaN and SiC, ten of this method's conduction edges were within about 0.8 eV, as often high as low. MgO's was about 3 eV too low, and that of an oxide of Al and Ti 1.5 eV too high. So a change in the barrier for electrons between insulators was no better than predicting none.", "caveats": ["By our own rule, a cell is partly crystallised if its cations' strongest Bragg peak is over half a perfect crystal's. Glassy ones have 0.15 to 0.4 of it, and some lie between.", "The hybrid's gaps of these glasses can miss those of real films by about 2 eV either way. Silica's is 9.9 eV against a measured 8.9 (Afanas'ev and Stesmans, 2000), and MgO's barriers on GaN are 2.3 eV for holes and 0.1 for electrons, against a measured 1.2 and 2.8 (Supardan and colleagues, 2019)."], "quench_ps": 14.7, "partly_crystallised": false, "density_g_cm3": 3.643, "optical_permittivity_zz": 4.102, "gap_ev": {"r2scan": 4.432, "hse06": 5.655, "dielectric_dependent_pbe0": 6.355, "dielectric_dependent_pbe0_with_vibrations": 6.011}, "cations": {"B": {"anions_around": 3.5, "median_bond_angstrom": 1.435}, "Sc": {"anions_around": 6.053, "median_bond_angstrom": 2.12}}, "largest_force_left_ev_angstrom": 0.025, "structure_from_learned_potential": {"lattice_angstrom": [[10.812, 0.0, 0.0], [0.0, 10.812, 0.0], [0.0, 0.0, 10.812]], "sites_fractional": [["O", 0.2142, 0.1161, 0.9174], ["Sc", 0.3601, 0.4832, 0.6744], ["Sc", 0.3111, 0.9678, 0.0025], ["Sc", 0.7856, 0.7866, 0.9106], ["Sc", 0.0408, 0.084, 0.5782], ["O", 0.5428, 0.1276, 0.8337], ["O", 0.3758, 0.9456, 0.8263], ["Sc", 0.8003, 0.0103, 0.3602], ["O", 0.0994, 0.6852, 0.2042], ["O", 0.7139, 0.1321, 0.6979], ["Sc", 0.9059, 0.481, 0.0393], ["O", 0.5468, 0.4998, 0.729], ["O", 0.7604, 0.3716, 0.7286], ["Sc", 0.5133, 0.9582, 0.7001], ["O", 0.977, 0.1549, 0.9728], ["O", 0.4023, 0.1204, 0.3437], ["O", 0.7598, 0.3831, 0.0988], ["O", 0.892, 0.6194, 0.2496], ["O", 0.9003, 0.9233, 0.2258], ["Sc", 0.0603, 0.7753, 0.0249], ["O", 0.9002, 0.1717, 0.2339], ["O", 0.7681, 0.3958, 0.3961], ["Sc", 0.2255, 0.5091, 0.1256], ["O", 0.874, 0.79, 0.7192], ["O", 0.6596, 0.8942, 0.3293], ["O", 0.2352, 0.3889, 0.2736], ["O", 0.292, 0.3581, 0.0441], ["Sc", 0.0441, 0.5605, 0.7881], ["O", 0.1541, 0.9288, 0.6178], ["O", 0.6754, 0.0877, 0.1594], ["O", 0.3921, 0.3189, 0.757], ["Sc", 0.8833, 0.2414, 0.8034], ["Sc", 0.1107, 0.3487, 0.5891], ["Sc", 0.5347, 0.5547, 0.902], ["O", 0.3795, 0.612, 0.014], ["O", 0.0884, 0.1523, 0.4093], ["O", 0.7458, 0.142, 0.9208], ["O", 0.1733, 0.6111, 0.9511], ["Sc", 0.5056, 0.6787, 0.1561], ["O", 0.1701, 0.1854, 0.6672], ["Sc", 0.3586, 0.2593, 0.197], ["Sc", 0.5073, 0.9891, 0.2414], ["O", 0.4658, 0.3822, 0.3489], ["O", 0.7166, 0.6089, 0.5255], ["O", 0.6377, 0.8824, 0.5827], ["O", 0.9394, 0.2533, 0.6108], ["Sc", 0.014, 0.7877, 0.5848], ["B", 0.6751, 0.0846, 0.8219], ["O", 0.4445, 0.5884, 0.5092], ["Sc", 0.5421, 0.7687, 0.4714], ["Sc", 0.3297, 0.4977, 0.3892], ["Sc", 0.053, 0.0125, 0.8767], ["O", 0.1644, 0.8585, 0.8956], ["O", 0.1272, 0.6963, 0.6871], ["Sc", 0.0812, 0.0265, 0.2607], ["Sc", 0.5802, 0.3131, 0.7554], ["O", 0.6807, 0.6508, 0.8509], ["Sc", 0.8493, 0.0589, 0.0776], ["O", 0.4251, 0.0991, 0.0922], ["O", 0.1748, 0.455, 0.722], ["Sc", 0.3203, 0.153, 0.7641], ["Sc", 0.0648, 0.2996, 0.2909], ["O", 0.3978, 0.8396, 0.6017], ["O", 0.9423, 0.0536, 0.7424], ["O", 0.1657, 0.1767, 0.1724], ["Sc", 0.7601, 0.2672, 0.5504], ["Sc", 0.3126, 0.9675, 0.4849], ["O", 0.9261, 0.9073, 0.9778], ["O", 0.4162, 0.865, 0.3641], ["B", 0.6262, 0.4041, 0.0725], ["O", 0.605, 0.6566, 0.3126], ["O", 0.9279, 0.5439, 0.639], ["Sc", 0.129, 0.2658, 0.0086], ["Sc", 0.7321, 0.2639, 0.255], ["Sc", 0.7433, 0.5609, 0.7001], ["B", 0.004, 0.6695, 0.2881], ["Sc", 0.6007, 0.4932, 0.4336], ["Sc", 0.7579, 0.7632, 0.2363], ["O", 0.5802, 0.3288, 0.5597], ["O", 0.2954, 0.373, 0.5278], ["O", 0.5904, 0.5297, 0.0861], ["Sc", 0.2614, 0.8148, 0.7329], ["Sc", 0.2656, 0.8045, 0.2495], ["O", 0.0377, 0.4227, 0.4281], ["O", 0.9284, 0.6512, 0.9552], ["Sc", 0.4339, 0.2455, 0.4844], ["O", 0.6807, 0.9485, 0.8242], ["O", 0.0505, 0.4117, 0.1255], ["O", 0.0104, 0.6924, 0.4141], ["O", 0.7059, 0.1575, 0.4113], ["B", 0.2962, 0.6245, 0.9198], ["O", 0.6819, 0.7752, 0.0786], ["O", 0.4129, 0.0913, 0.6022], ["O", 0.4146, 0.8532, 0.1279], ["O", 0.1675, 0.913, 0.1251], ["Sc", 0.5777, 0.1775, 0.0193], ["O", 0.5922, 0.367, 0.942], ["O", 0.3487, 0.6402, 0.8055], ["Sc", 0.7942, 0.9445, 0.6626], ["Sc", 0.8938, 0.534, 0.455], ["O", 0.5627, 0.3104, 0.1519], ["O", 0.3359, 0.6254, 0.2477], ["O", 0.1758, 0.9124, 0.3689], ["O", 0.9742, 0.3934, 0.8865], ["O", 0.9061, 0.9548, 0.5071]]}, "structure_after_r2scan": {"lattice_angstrom": [[10.707, -0.082, 0.129], [-0.082, 10.663, 0.314], [0.129, 0.314, 11.03]], "sites_fractional": [["O", 0.218, 0.1202, 0.9216], ["Sc", 0.3691, 0.4836, 0.6625], ["Sc", 0.3113, 0.9644, 0.0017], ["Sc", 0.7773, 0.7847, 0.9219], ["Sc", 0.0423, 0.0759, 0.5818], ["O", 0.5416, 0.1306, 0.8355], ["O", 0.372, 0.948, 0.8226], ["Sc", 0.7943, 0.0145, 0.3699], ["O", 0.1019, 0.6808, 0.2032], ["O", 0.7161, 0.1353, 0.7007], ["Sc", 0.9067, 0.4731, 0.0324], ["O", 0.5532, 0.5113, 0.7242], ["O", 0.7699, 0.382, 0.7245], ["Sc", 0.5126, 0.9583, 0.6961], ["O", 0.9766, 0.1558, 0.9771], ["O", 0.4068, 0.1156, 0.3402], ["O", 0.7512, 0.3876, 0.1003], ["O", 0.8918, 0.6281, 0.2673], ["O", 0.8971, 0.9298, 0.2359], ["Sc", 0.0558, 0.7707, 0.027], ["O", 0.8893, 0.1783, 0.2458], ["O", 0.7741, 0.3989, 0.398], ["Sc", 0.2264, 0.5104, 0.1269], ["O", 0.8555, 0.7772, 0.7238], ["O", 0.6579, 0.8932, 0.3363], ["O", 0.2433, 0.3807, 0.272], ["O", 0.2933, 0.3634, 0.0418], ["Sc", 0.0534, 0.546, 0.7779], ["O", 0.1594, 0.9271, 0.6073], ["O", 0.6724, 0.09, 0.1618], ["O", 0.3945, 0.3245, 0.7637], ["Sc", 0.884, 0.2417, 0.7963], ["Sc", 0.1274, 0.3348, 0.5726], ["Sc", 0.5205, 0.5532, 0.8974], ["O", 0.3689, 0.6307, 0.0081], ["O", 0.0928, 0.1509, 0.4136], ["O", 0.7451, 0.1359, 0.9188], ["O", 0.1635, 0.5999, 0.9463], ["Sc", 0.5077, 0.6791, 0.1506], ["O", 0.1655, 0.1765, 0.6782], ["Sc", 0.3538, 0.2499, 0.1896], ["Sc", 0.5063, 0.9859, 0.2396], ["O", 0.4926, 0.3852, 0.3473], ["O", 0.72, 0.6234, 0.5214], ["O", 0.6404, 0.8897, 0.5815], ["O", 0.9419, 0.2539, 0.6081], ["Sc", 0.0008, 0.77, 0.5883], ["B", 0.6709, 0.083, 0.824], ["O", 0.4446, 0.586, 0.5035], ["Sc", 0.5452, 0.7717, 0.4741], ["Sc", 0.3441, 0.4856, 0.3814], ["Sc", 0.0529, 0.0171, 0.8826], ["O", 0.1615, 0.8605, 0.8984], ["O", 0.1173, 0.7068, 0.7043], ["Sc", 0.08, 0.0205, 0.2622], ["Sc", 0.5861, 0.3222, 0.7563], ["O", 0.6713, 0.6534, 0.858], ["Sc", 0.8471, 0.0588, 0.0837], ["O", 0.421, 0.0962, 0.0901], ["O", 0.177, 0.4569, 0.6898], ["Sc", 0.3243, 0.1537, 0.7628], ["Sc", 0.0613, 0.298, 0.2915], ["O", 0.4011, 0.8375, 0.6037], ["O", 0.9413, 0.0459, 0.7473], ["O", 0.1617, 0.1759, 0.173], ["Sc", 0.7617, 0.2672, 0.5503], ["Sc", 0.3136, 0.967, 0.4796], ["O", 0.9222, 0.9063, 0.9874], ["O", 0.4152, 0.8588, 0.366], ["B", 0.6176, 0.4039, 0.0686], ["O", 0.6047, 0.6559, 0.3068], ["O", 0.9343, 0.5697, 0.6309], ["Sc", 0.1314, 0.2675, 0.0081], ["Sc", 0.7185, 0.2701, 0.2585], ["Sc", 0.7458, 0.5855, 0.7], ["B", 0.0098, 0.6725, 0.2931], ["Sc", 0.6107, 0.5007, 0.4362], ["Sc", 0.7565, 0.7662, 0.243], ["O", 0.5861, 0.3355, 0.5667], ["O", 0.3149, 0.3543, 0.5219], ["O", 0.5738, 0.5267, 0.0786], ["Sc", 0.2581, 0.8202, 0.7327], ["Sc", 0.2659, 0.8003, 0.2511], ["O", 0.0463, 0.423, 0.4232], ["O", 0.9165, 0.6521, 0.9709], ["Sc", 0.4628, 0.2356, 0.4736], ["O", 0.6729, 0.9455, 0.8258], ["O", 0.0504, 0.4101, 0.1253], ["O", 0.0255, 0.6945, 0.4137], ["O", 0.6864, 0.1598, 0.4188], ["B", 0.2874, 0.6224, 0.9152], ["O", 0.6793, 0.783, 0.0867], ["O", 0.4137, 0.0921, 0.5996], ["O", 0.4148, 0.8538, 0.1313], ["O", 0.1647, 0.9122, 0.125], ["Sc", 0.5775, 0.1776, 0.0159], ["O", 0.5953, 0.3685, 0.9399], ["O", 0.3418, 0.6291, 0.8009], ["Sc", 0.7922, 0.9432, 0.6703], ["Sc", 0.9022, 0.5336, 0.4546], ["O", 0.5514, 0.3041, 0.1457], ["O", 0.3382, 0.6207, 0.2443], ["O", 0.1806, 0.9118, 0.3647], ["O", 0.978, 0.3903, 0.8847], ["O", 0.9034, 0.9544, 0.5135]]}, "run_times": ["r²SCAN and HSE06 on the channel's crystal in our DFT code (4 atoms): 11 s on 16 vCPUs (Intel Xeon).", "melt and quench of the insulator on the channel with PET-MAD, 10 runs (292 atoms): 685 to 6,775 s each on 16 vCPUs (AMD EPYC, Intel Xeon).", "r²SCAN relaxation of the stack in our DFT code, 10 runs (382 atoms): 369 to 1,511 s each on 16 vCPUs (AMD EPYC, Intel Xeon).", "melt, quench and vibrations of the glass with PET-MAD, on its energy's gradient, 6 runs (105 atoms): 2,030 to 2,257 s each on 4 vCPUs (Intel Xeon).", "r²SCAN relaxation of the glass in our DFT code, 6 runs (105 atoms): 123 to 347 s each on 16 vCPUs (AMD EPYC).", "levels of the glass in our DFT code, once with HSE06 and twice with dielectric-dependent PBE0, 6 runs (105 atoms): 211 to 444 s each on 16 vCPUs (AMD EPYC, Intel Xeon)."]}